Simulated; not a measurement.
{"formula": "Ba4SeS3", "space_group": "Cmmm", "property": "point defect", "of": {"defect": "N on Se's site"}, "method": {"name": "HSE06 supercell at one k-point, with the atoms held where r²SCAN+rVV10 left them after a search in PBEsol, and corrected for its size", "program": "VASP 6.6.1, with our DFT code for the band gap and the permittivities, and pydefect 0.10.1 for the correction"}, "notes": ["Charges from +3 to −1 were calculated, in a supercell of 48 atoms whose images lie 12.1 Å apart. There, at one mean-value k-point, away from Γ, VASP relaxed 19 defect structures with PBEsol, and then, with r²SCAN+rVV10, the best at each charge that the defect held. A relaxation stops, often at its first step in the second functional, once it is predicted to gain under 4 meV more in the first or 8 meV in the second, and that gain is counted. One that runs out of steps may have up to 50 meV left. The size correction (after Kumagai and Oba) uses a static permittivity of 12.7.", "Each charge's spin was chosen at a k-point that splits degenerate levels, and in PBEsol unless another came close there, so a higher one may be the true one. Only the nearest neighbours are listed, so longer bonds may be left out.", "The remaining notes are on the crystal's structure and ground state.", "The gap in r²SCAN+rVV10 is typically 20 to 30% too narrow, by our tests."], "caution": "Some of these results are doubtful; see the notes after them.", "values": {"host_band_gap_eV": 2.99, "stable_charges": [1, 0, -1], "transition_levels": [{"charges": "+1/0", "above_valence_band_eV": 1.1, "below_conduction_band_eV": 1.89}, {"charges": "0/-1", "above_valence_band_eV": 1.98, "below_conduction_band_eV": 1.01}]}, "structure": {"cell": {"a": 9.118, "b": 12.894, "c": 4.558}, "sites": [["Ba", "4g", 0.2446, 0, 0], ["Ba", "4j", 0, 0.2473, 0.5], ["Se", "2c", 0.5, 0, 0.5], ["S", "2d", 0, 0, 0.5], ["S", "4e", 0.25, 0.25, 0]], "relaxed_in": "r²SCAN+rVV10", "starting_structure": "a calculated one from the Alexandria database"}, "ground_state": {"method": "r²SCAN+rVV10", "program": "our DFT code", "energy_above_hull_meV_per_atom": 5, "magnetic_order": "none"}, "notes_on_the_results": {"notes": ["VASP then ran HSE06 on three of the defect's structures and on the perfect cell, with the atoms held. Those are the states that were stable in r²SCAN or might become so, and the hybrid hasn't tested any other charge. The valence-band top is the perfect cell's highest level, moved by r²SCAN's step from its k-point to the true top, and the gap of 3.0 eV is HSE06's by our DFT code.", "As the Fermi level rises through the gap, the defect's charge goes from +1 to 0, then −1. (+1/0) lies 1.10 eV above the valence-band top and 1.89 eV below the conduction-band bottom. (0/−1) lies 1.98 eV above the valence-band top and 1.01 eV below the conduction-band bottom.", "Counting from the valence-band top, the study from r²SCAN+rVV10's energies, in the same gap, has (+1/0) at 0.90 eV; (0/−1) at 1.89 eV.", "At a charge of −1, it has 6 Ba at 2.90 to 2.97 Å, where Se had 6 Ba at 3.26 Å. At a charge of 0, with one unpaired electron and 89% of the atoms' spin on one N, it has 6 Ba at 2.97 to 3.17 Å, where Se had 6 Ba at 3.26 Å. At a charge of +1, with two unpaired electrons and 95% of the atoms' spin on one N, it has 6 Ba at 3.23 to 3.30 Å, where Se had 6 Ba at 3.26 Å.", "HSE06 often makes so wide a gap too narrow, by a few tenths of an eV or, in the widest, by over 2 eV, so levels may lie further from one edge or both than is given, and one just inside the true gap may be missed."], "on_the_method": {"known_error": "Only two deep acceptors' levels were checked, which were 0.06 and 0.13 eV deeper than measured."}}, "run_times": {"this_property": ["Our DFT code, r²SCAN single point, 2 runs (8 atoms): 7 s (32 k-points) and 11 s (128 k-points) on 4 vCPUs (AMD EPYC).", "Our DFT code, r²SCAN single point with band energies, 2 runs (8 atoms, 32 k-points): 9 s (bands at 15 k-points) and 15 s (bands at 63 k-points) on 4 vCPUs (AMD EPYC).", "Our DFT code, HSE06 single point with band energies (8 atoms, 45 k-points, bands at 3 k-points): 53 s on 16 vCPUs (Intel Xeon).", "Our DFT code, r²SCAN single point with band energies (8 atoms, 105 k-points, bands at 4 k-points): 14 s on 4 vCPUs (Intel Xeon).", "Our DFT code, r²SCAN DFPT Γ-point phonons, permittivity and Born charges with their ground state (8 atoms, 54 k-points, further k-points of its own for the field's response): 37 s on 16 vCPUs (Intel Xeon).", "pydefect, finite-size charge corrections, 22 runs: 1 to 4 s each on 4 vCPUs, summing to 46 s.", "Its runs, timed or not, include those on the perfect crystal, and the semilocal search for the defect's structures."]}}